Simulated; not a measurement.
{"formula": "C3H9AlCl2OSi", "space_group": "P2_1/c", "property": "band gap under pressure", "method": {"name": "r²SCAN+rVV10, from cells of slightly less and more volume with the shape and atoms relaxed, at 0 K", "program": "dft", "known_error": "In our tests of r²SCAN on nine mostly stiff crystals without moments, the gap's dE/d ln V was on average 1.0 eV from the measured one and its dE/dP 7 meV per GPa, though a soft crystal's error per GPa can be many times that."}, "notes": ["Its molecules, chains or layers are only weakly bound to one another, so the modulus, and any slope per GPa, is rough.", "The remaining notes are on the crystal's structure and ground state.", "In a crystal of molecules, the gap in r²SCAN+rVV10 was typically 35 to 45% narrower than by G₀W₀ in our tests."], "caution": "Some of these results are doubtful; see the notes after them.", "structure": {"cell": {"a": 6.713, "b": 9.236, "c": 14.397, "beta": 105.31}, "sites": [["Al", "4e", 0.0321, 0.0617, 0.4216], ["H", "4e", 0.0404, 0.0274, 0.1494], ["H", "4e", 0.0998, 0.6051, 0.4609], ["H", "4e", 0.1284, 0.6742, 0.3502], ["H", "4e", 0.1895, 0.1178, 0.7672], ["H", "4e", 0.3072, 0.1361, -0.0137], ["H", "4e", 0.3909, 0.2456, 0.7901], ["H", "4e", 0.4216, 0.0791, 0.735], ["H", "4e", 0.4602, 0.0794, 0.0993], ["H", "4e", 0.5069, 0.2497, 0.053], ["Si", "4e", 0.1989, 0.2447, 0.6182], ["C", "4e", 0.0181, 0.6293, 0.3862], ["C", "4e", 0.3113, 0.1644, 0.7387], ["C", "4e", 0.3861, 0.1739, 0.0588], ["O", "4e", 0.0967, 0.0973, 0.5492], ["Cl", "4e", 0.1633, 0.7231, 0.1563], ["Cl", "4e", 0.2848, 0.0032, 0.3689]], "relaxed_in": "r²SCAN+rVV10", "starting_structure": "a measured one from the Crystallography Open Database"}, "values": {"gap_slope_with_pressure_meV_per_GPa": 68.2, "gap_slope_with_log_volume_eV": -0.5, "least_direct_gap_slope_with_log_volume_eV": -0.5, "hydrostatic_bulk_modulus_GPa": 7.3}, "ground_state": {"method": "r²SCAN+rVV10", "program": "dft", "energy_above_hull_meV_per_atom": 16, "band_gap_eV": 6.03, "magnetic_order": "none"}, "notes_on_the_results": {"notes": ["With 2% less and more volume (steps of 0.02 in ln V), and the shape and atoms relaxed, the pressure changes by +0.16 and −0.13 GPa, which is a bulk modulus of 7.3 GPa. Each 1% of volume changes a by 0.34%, b by 0.20% and c by 0.41%, and the angles too.", "The r²SCAN+rVV10 gap changes by +11 meV when squeezed and by −9 meV when stretched, so dE/d ln V is −0.50 eV and dE/dP is 68.2 meV per GPa.", "The gap stays direct, so the least direct gap has nearly the same slope.", "A slope of under 1 eV in the volume is within the method's error, so even its sign is unsure.", "The remaining notes are on the crystal's structure and ground state.", "Its volume ends 6% smaller than in the measured structure from which it began. The calculation leaves out thermal and zero-point expansion."]}, "run_times": {"this_property": ["r²SCAN+rVV10 relaxation in a fixed cell, 9 runs (68 atoms, 48 k-points): from 32 s (2 steps) to 2.4 min (7 steps) on 16 vCPUs (Intel Xeon), summing to 11 min.", "r²SCAN+rVV10 single point with band energies, 3 runs (68 atoms, bands at 36 k-points): from 21 s (12 k-points) to 61 s (16 k-points) on 16 vCPUs (Intel Xeon), summing to 2.0 min.", "Together these used 3.5 vCPU-hours."]}}